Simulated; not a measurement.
{"formula": "InPF6", "space_group": "R-3m", "property": "Bader charges", "method": {"name": "r²SCAN, with Bader's analysis of the density", "program": "our DFT code", "known_error": "In our tests on over 100 crystals, our DFT code's and VASP's mean charges of an element differed by 0.01 e in the median, and by about 0.3 e at most, in perchlorates, where our DFT code's match a calculation with all the electrons."}, "notes": ["A Bader charge is not an oxidation state: in a salt it's usually smaller, and in an alloy it also counts how the atoms share the space.", "Our own script averages the atoms' charges, and gives any maximum of the density on a bond between two like atoms of a non-metal or metalloid to those atoms.", "The remaining notes are on the crystal's structure and ground state.", "The gap of a halide in r²SCAN is typically 25 to 35% too narrow, by our tests."], "values": {"mean_charges_e": {"In": 0.99, "P": 3.99, "F": -0.83}, "mean_basin_volumes_Å3": {"In": 29.7, "P": 2.2, "F": 14.6}}, "structure": {"cell": {"a": 5.368, "c": 14.434}, "sites": [["In", "3a", 0, 0, 0], ["P", "3b", 0, 0, 0.5], ["F", "18h", 0.1422, 0.8578, 0.4353]], "relaxed_in": "r²SCAN", "starting_structure": "a calculated one, made by putting other elements into a structure from the Materials Project or the Crystallography Open Database and relaxing it with the learned potential PET-OMat"}, "ground_state": {"method": "r²SCAN", "program": "our DFT code", "energy_above_hull_meV_per_atom": 34, "magnetic_order": "none"}, "run_times": {"this_property": ["Our DFT code, r²SCAN single point with Bader charges (8 atoms, 7×7×7 k-mesh): 12 s on 4 vCPUs (AMD EPYC)."]}}